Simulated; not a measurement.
{"formula": "Ta2VSe2S4", "space_group": "R3m", "property": "magnetic moments under pressure", "method": {"name": "r²SCAN+rVV10, from cells of slightly less and more volume with the shape and atoms relaxed, at 0 K", "program": "dft", "known_error": "In our tests of r²SCAN on three strongly magnetic metals, the net moment's fall with pressure was within 12% of the measured one in two of them, but three times too small in YFe₂, and in 29 crystals whose d ln m/d ln V was 1 or more, another meta-GGA found no magnetic order in half, and typically differed by a factor of two in the rest."}, "notes": ["Its molecules, chains or layers are only weakly bound to one another, so the modulus, and any slope per GPa, is rough.", "The values leave out spin–orbit coupling.", "The remaining notes are on the crystal's structure and ground state.", "Without a U, r²SCAN+rVV10 can turn an insulating sulfide or selenide with moments into a metal, as r²SCAN did GaV₄S₈ in our tests, though most such metals had no gap in HSE06 either.", "r²SCAN+rVV10 can give a metal moments that are too large, or that the real one lacks, and can choose the wrong order."], "caution": "The crystal's structure or ground state is in some doubt; see the notes after the results.", "structure": {"cell": {"a": 3.328, "c": 56.117}, "sites": [["Ta", "3a", 0, 0, 0], ["Ta", "3a", 0, 0, 0.4433], ["V", "3a", 0, 0, 0.2211], ["Se", "3a", 0, 0, 0.8596], ["Se", "3a", 0, 0, 0.9159], ["S", "3a", 0, 0, 0.0822], ["S", "3a", 0, 0, 0.1377], ["S", "3a", 0, 0, 0.3056], ["S", "3a", 0, 0, 0.361]], "relaxed_in": "r²SCAN+rVV10", "starting_structure": "a calculated one from the Alexandria database"}, "values": {"log_moment_slope_with_log_volume": 0.61, "hydrostatic_bulk_modulus_GPa": 37.5}, "ground_state": {"method": "r²SCAN+rVV10", "program": "dft", "energy_above_hull_meV_per_atom": 30, "magnetic_order": "ferromagnetic", "kind_of_order_is_decided_in_this_method": false}, "notes_on_the_results": {"notes": ["With 2% less and more volume (steps of 0.02 in ln V), and the shape and atoms relaxed, in the same magnetic order, the pressure changes by +0.84 and −0.66 GPa, which is a bulk modulus of 37.5 GPa. Each 1% of volume changes a by 0.13% and c by 0.74%.", "The integral of the spin density's size, which is 0.33 μB per atom, changes by −1.35% when squeezed and by +1.07% when stretched, so d ln m/d ln V is 0.61. The net moment changes by −0.023 and +0.016 μB per formula unit.", "The remaining notes are on the crystal's structure and ground state.", "The crystal's relaxation began in space group P3m1 with 9 atoms in the primitive cell, and didn't keep that symmetry.", "The magnetic order is undecided, since the lowest states are too close to rank with confidence."]}, "run_times": {"this_property": ["r²SCAN+rVV10 relaxation in a fixed cell, 9 runs (9 atoms, 512 k-points, spin-polarised): from 57 s (3 steps) to 1.8 min (4 steps) on 16 vCPUs (AMD EPYC), summing to 12 min."]}}